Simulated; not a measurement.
{"formula": "KF2", "space_group": "C2", "property": "magnetic ground state among collinear orders", "method": {"name": "r²SCAN", "program": "dft", "known_error": "On insulators without a U in our tests, it told rightly whether a magnet has a net moment or is an antiferromagnet in 124 of 135, missed measured ordered moments by 0.4 μB on average, and gave an order to 9 of 22 that really have none. Its competing phases and elements may have used any of our builds. Put on one zero, their energies agreed within 0.13 meV per atom in nine of ten, but about one magnetic run in fifty ended in another state."}, "notes": ["The moments are spins alone, and a site's is that within a sphere whose radius is about 0.4 of its atom's shortest bond.", "A label such as F1 counts that element's sites, in the structure's order.", "Where the moments lie on non-metals, the gap in r²SCAN can be far narrower than a hybrid functional's."], "caution": "Some of these results are doubtful; see the notes after them.", "structure": {"cell": {"a": 15.002, "b": 4.302, "c": 7.091, "beta": 106.04}, "sites": [["K", "2a", 0, 0, 0], ["K", "2b", 0, 0.3213, 0.5], ["K", "4c", 0.2145, 0.6869, 0.7285], ["F", "4c", 0.0701, 0.5049, 0.8622], ["F", "4c", 0.0817, 0.84, 0.3809], ["F", "4c", 0.1629, 0.1759, 0.9192], ["F", "4c", 0.1694, 1.1747, 0.488]], "relaxed_in": "r²SCAN", "starting_structure": "a calculated one from the Alexandria database"}, "values": {"magnetic_order": "ferrimagnetic", "kind_of_order_is_decided_in_this_method": true, "net_moment_μB_per_formula_unit": 0.0, "site_moments_μB": {"F1": 0.48, "F2": -0.49, "F3": 0.48, "F4": -0.47}, "list_of_orders": [{"order": "the ground state's order (spins opposed in all of the F1–F2 pairs at 2.84 Å, all of the F3–F4 pairs at 3.09 Å, none of the F4–F4 pairs at 3.20 Å and none of the F1–F1 pairs at 3.24 Å)", "energy_meV_per_magnetic_atom": 0}, {"order": "spins opposed in all of the F1–F2 pairs at 2.84 Å, none of the F3–F4 pairs at 3.09 Å, none of the F4–F4 pairs at 3.20 Å and all of the F1–F1 pairs at 3.24 Å", "energy_meV_per_magnetic_atom": 0.0}, {"order": "spins opposed in all of the F1–F2 pairs at 2.84 Å, all of the F3–F4 pairs at 3.09 Å, none of the F4–F4 pairs at 3.20 Å and all of the F1–F1 pairs at 3.24 Å", "energy_meV_per_magnetic_atom": 0.2}]}, "ground_state": {"method": "r²SCAN", "program": "dft", "energy_above_hull_meV_per_atom": 35}, "notes_on_the_results": {"notes": ["By their coarse meshes of k-points, the list's energies can be several meV off.", "The lowest orders that were compared lie within 1 meV per magnetic atom of each other, so in this method the crystal would order only below about 10 K, if at all, unless other pairs of spins couple more strongly.", "The crystal's relaxation moved far from the starting structure.", "The crystal lies 35 meV per atom above another structure of this formula, one from our own calculations in space group I4/mmm.", "Its opposed F moments are equal, as in an antiferromagnet, and it counts as ferrimagnetic only because no symmetry relates their sites. Spins are parallel out to 1.96 Å, and opposed in all of the F1–F2 pairs at 2.84 Å and in all of the F3–F4 pairs at 3.09 Å.", "This is the lowest state found from 56 collinear starts. The list's distances and energies, per F, are from rougher runs with fewer k-points, on the structure relaxed from parallel spins. Some spins of a parallel start turned over by themselves, so there is no relaxed parallel state to compare with. The list leaves out further states, from +0.2 up."]}}